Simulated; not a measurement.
{"reaction": "[Cd(H₃SiO₄)(H₂O)₅]⁺ ⇌ [Cd(H₃SiO₄)(OH)(H₂O)₄] + H⁺", "what": "Loss of a proton from Cd(II) with 1 × silicate, at a net charge of +1", "ligand": {"name": "silicate", "as_a_neutral_molecule": "H₄SiO₄", "SMILES_without_its_movable_protons,_and_with_its_donors_numbered": "[O-:1][Si]([O-:2])([O-:3])[O-:4]"}, "about": "An equilibrium in water at 25 °C and infinite dilution, of the sort that decides what wet etches, cleans and polishes dissolve and keep in solution. A complex here has one central atom, and is given in its lowest form found, with whatever number of bound waters that has. Ions and ligands are crossed to fill series, so many of these species would really precipitate, polymerise or react further, or form too slowly to be seen, and none of that is considered.", "series": ["Loss of a proton from M(II) with 1 × silicate, at a net charge of +1", "Loss of a proton from Cd(II) with 1 × L, at a net charge of +1", "Loss of a proton from Cd(II) with n × silicate, at a net charge of +2 − n", "Loss of a proton from Cd(II) with 1 × silicate, at a net charge of q"], "method": {"solvent": "There are two models of the water, both inside a continuum. The fuller one gives each solute 12 explicit outer waters, beyond any that are bound to its centre. The other has no outer waters. The continuum has no hydrogen bonds, and hydrates small or highly charged ions too weakly, so without outer waters a reaction that neutralises charge is often too favourable by many powers of ten.", "structures": "The learned potential OrbMol-v2, with a cheap continuum and corrections from DFT, searched the number of bound waters, the donors, the protons' places, the shape and the conformation. The lowest forms were then relaxed in B3LYP-D4 by PySCF, in C-PCM water with SMD's radii, with def2-SVP on H to F, def2-TZVP on heavier atoms (less the main groups' f functions), and diffuse functions on N, chalcogens and halogens. They were ranked by their free energy in ωB97M-V, the main method, less 8 kJ/mol for each bound water, which is our estimate of its gain from outer waters. The lowest was given outer waters, as were any close second and any likely form with one or two more bound waters, which may last only among outer ones. The lowest of those was then taken, by that method and the potential's vibrations, or by DFT's own where those were in doubt. It's used in every method. The model with no outer waters uses the form from which that cluster was begun, which needn't be its own lowest. Except under its clusters, a species is described below as it is with no outer waters.", "outer_waters": "The learned potential searched about 250 arrangements of the outer waters on that form, and B3LYP-D4 relaxed the whole of the likeliest cluster in which the solute keeps its protons and ligands. Its vibrations are from one-sided differences of DFT's forces, less the potential's estimate of their anharmonic error. A solute X has the chemical potential of X(H₂O)₁₂, less that of (H₂O)₁₂ at a twelfth of the liquid's concentration. One minimum so stands for the liquid's many arrangements. Bound waters may come off as it relaxes, which leaves more than 12 outer ones, and those further ones are subtracted at water's own chemical potential. The solute's conformation isn't searched again among the waters, so it may keep an inner hydrogen bond that they would really open. A free ligand, or an ion with only water's ligands, usually has the mean of two or three independent searches. Any CCSD(T) value with outer waters is ωB97M-V's, plus what CCSD(T) changes in the reaction without them, in which each proton is for this counted as H₃O⁺ less H₂O. There is none if a species has another form among the waters.", "free_energies": "All methods share the terms for nuclear motion: a rigid rotor with B3LYP-D4's unscaled harmonic vibrations, from differences of its forces, with Grimme's free-rotor entropy for modes under about 100 cm⁻¹. Small imaginary wavenumbers, which waters' nearly free turns often give, count as real. The terms include the spin's multiplicity and the symmetry number, which for a complex and its clusters is that of its donors on the nearest ideal polyhedron, halved if it's chiral and its ligand isn't. A linear complex has the whole molecule's, if that is larger. Other forms, conformers and orbital degeneracy aren't counted. Solutes are at 1 mol/L, and water is the pure liquid.", "energies": "Final energies are single points by PySCF, in the def2-TZVPD basis with density fitting, in SMD's continuum of water at 25 °C, with SMD18's radii for Br and I and at least 2 Å for each metal. Elements past Kr have def2's scalar-relativistic core potentials, and there is no other relativity, no spin–orbit coupling and no counterpoise correction. The second continuum is C-PCM, with 1.2 times the van der Waals radii (1.32 Å for H, and at least 2.4 Å for metals) and no surface tensions. The values in a vacuum are on the same structures. There most ions with two or more negative charges don't bind their last electrons, which only the basis holds in. CCSD(T) is a composite estimate of its basis limit in a vacuum, with ωB97M-V's solvation energy added: Hartree–Fock in quadruple zeta, MP2's correlation extrapolated from triple and quadruple zeta (both by PySCF), and Psi4's DLPNO-CCSD(T) less its local MP2 in triple zeta, with its normal cut-offs, but for a tight one on pairs and looser ones on triples. The bases are jun-cc-pV(n+d)Z for H, B to F and Al to Cl, cc-pwCVnZ for the d block, and aug-cc-pwCVnZ less its highest diffuse shell for the heavier p block, with core potentials from Cu on. The d block's outer cores and the heavier p block's d shells are correlated, and other cores are frozen. On 14 small reactions of ours, the local approximation was 0.014 eV (0.6% of their mean size) from canonical CCSD(T) on average, and at most 0.04 eV (3%), and bound every complex a little too weakly.", "water": "With outer waters, a water molecule's chemical potential is the step from (H₂O)₁₂ to (H₂O)₁₃, by the means of about 16 searches of each. Without them, it's that of one molecule in the continuum, at 55.34 mol/L.", "protons": "With outer waters, the proton's chemical potential is calculated, as the step from (H₂O)₁₂ to H⁺(H₂O)₁₂. Without them it isn't calculated: its hydration free energy is −1112.5 kJ/mol, which Tissandier and colleagues derived from measurements (as given by Kelly, Cramer and Truhlar, J. Phys. Chem. B 111, 408).", "properties": "Charges, spins and Wiberg's bond orders are of ωB97M-V's orbitals in SMD, in intrinsic atomic orbitals that are built on the free atoms' Hartree–Fock orbitals. The frontier levels are that calculation's too, where the lowest empty one is often a diffuse state, and the dipole is about the centre of mass.", "tests": "Of 464 species that were searched again with twice the starts, 13 came out over 14 kJ/mol lower with outer waters, which is 2.5 powers of ten in a constant, and 13 as much higher. The largest fall was 25 kJ/mol. Of 925 searches of outer waters on ions that had several, 1 ended over 25 kJ/mol above their middle one, or the lower of two. Such a stray is left out, but wouldn't be noticed in a complex with a ligand, which nearly always has only one. In 189 reactions with no outer waters, ωB97M-V/def2-QZVPPD was 2.9 kJ/mol from the main method on average (4.2% of their free energies' mean size). In 189 reactions with no outer waters, ωB97M-V by Psi4 was 0.9 kJ/mol from the main method on average (1.3% of their free energies' mean size).", "runs": "The runs below include those on rival forms, whose warnings needn't apply to the forms that are used."}, "results": [{"model": "with 12 outer waters", "equation": "[Cd(H₃SiO₄)(H₂O)₅]⁺ ⇌ [Cd(H₃SiO₄)(OH)(H₂O)₄] + H⁺", "known_error": "Against 183 pKa values of complexes and oxoacids that were measured, or follow from measured constants, ωB97M-V's values with 12 outer waters were 1.6 powers of ten off on average (26% of their mean size), with a mean error of −0.3. The other methods' average misses were: PBE0-D3(BJ) 2.2, r²SCAN-D4 2.6, CCSD(T) 2.1 (on 81). Between like-charged cases that differ only in the ion or the ligand, the 1548 changes were off by 55% of their measured mean size, and 90% of the 1221 of a power of ten or more had the right sign. Within one oxidation state, the 563 changes were off by 80% of their measured mean size, and 85% of the 362 of a power of ten or more had the right sign. The check of ωB97M-V, whose marks were 2 powers of ten, 50% and 85%, was missed. For the 50 with this case's charges, the mean error was −0.1, with a standard deviation of 2.5. For the 7 with this ion, the mean error was −0.4, with a standard deviation of 1.8. For the 2 with this ligand, the mean error was +1.0.", "scatter": "Independent searches of one solute's outer waters scatter by about 6 kJ/mol, which here is a standard deviation of about 1.4 in the value.", "pKa": {"ωB97M-V": 9.2, "PBE0-D3(BJ)": 9.1, "r²SCAN-D4": 6.9, "CCSD(T)": 9.9}, "agreement": "The 4 methods agree in sign, and span 3.0, or 33% of ωB97M-V's value. They share the structures and the model of the water, whose errors aren't in that spread."}, {"model": "with no outer waters", "equation": "[Cd(H₃SiO₄)(H₂O)₅]⁺ ⇌ [Cd(H₃SiO₄)(OH)(H₂O)₄] + H⁺", "known_error": "Against 184 pKa values of complexes and oxoacids that were measured, or follow from measured constants, ωB97M-V's values with no outer waters were 3.7 powers of ten off on average (61% of their mean size), with a mean error of −1.6. The other methods' average misses were: PBE0-D3(BJ) 3.7, r²SCAN-D4 3.6, LC-ωPBE-D3(BJ) 3.8, CCSD(T) 4.3 (on 98). Between like-charged cases that differ only in the ion or the ligand, the 1583 changes were off by 91% of their measured mean size, and 87% of the 1256 of a power of ten or more had the right sign. Within one oxidation state, the 564 changes were off by 118% of their measured mean size, and 85% of the 363 of a power of ten or more had the right sign. The check of ωB97M-V, whose marks were 2 powers of ten, 50% and 85%, was missed. For the 50 with this case's charges, the mean error was −2.6, with a standard deviation of 3.1. For the 7 with this ion, the mean error was +0.0, with a standard deviation of 1.5. For the 2 with this ligand, the mean error was +2.7.", "pKa": {"ωB97M-V": 10.4, "PBE0-D3(BJ)": 12.4, "r²SCAN-D4": 10.7, "LC-ωPBE-D3(BJ)": 13.0, "CCSD(T)": 12.7}, "agreement": "The 5 methods agree in sign, and span 2.6, or 25% of ωB97M-V's value. They share the structures and the model of the water, whose errors aren't in that spread.", "in_another_continuum": {"ωB97M-V in C-PCM": 9.9}}], "free_energy's_parts_kJ_per_mol": {"ωB97M-V energy in a vacuum": 1091.2, "ωB97M-V SMD solvation": 130.3, "the protons' cited hydration": -1112.5, "B3LYP-D4 nuclear motion, with spin and symmetry": -49.8, "total with no outer waters": 59.2, "ωB97M-V change to the model with outer waters": -6.7, "total with 12 outer waters": 52.5}, "species": [{"species": "[Cd(H₃SiO₄)(H₂O)₅]⁺", "spin": "singlet", "coordination_number": 6, "shape": "octahedral", "opposite_each_other": ["H₂O and H₂O", "H₂O and H₂O", "H₂O and O of H₃SiO₄"], "bonds_to_the_centre": [{"donor": "O of H₃SiO₄", "B3LYP-D4_lengths_Å": [2.198], "ωB97M-V_bond_orders": [0.17]}, {"donor": "H₂O", "B3LYP-D4_lengths_Å": [2.352, 2.364, 2.366, 2.391, 2.397], "ωB97M-V_bond_orders": [0.1, 0.1, 0.1, 0.09, 0.09]}], "ωB97M-V_charges_e": {"Cd": 1.59, "H₃SiO₄": -0.77, "H₂O, on average": 0.04}, "the_ligands'_movable_protons_are_on": {"O": 3}, "most_positive_proton": {"on": "O", "ωB97M-V_charge_e": 0.431, "B3LYP-D4_bond_length_Å": 0.971}, "ωB97M-V_levels_eV": {"highest filled": -10.576, "lowest empty": 0.272}, "ωB97M-V_dipole_D": 12.1, "ωB97M-V_SMD_solvation_energy_kJ_per_mol": -367.1, "CCSD_T1_diagnostic": 0.0112, "B3LYP-D4_zero_point_energy_kJ_per_mol": 442.2, "symmetry_number": 4, "searched": {"relaxations by the learned potential": 660, "constitutions ranked by DFT": 52, "forms that DFT began to relax": 17}, "other_forms": [{"form": "[Cd(H₃SiO₄)(H₂O)₆]⁺", "spin": "singlet", "shape": "pentagonal bipyramidal", "donors": {"O of H₃SiO₄": 1, "H₂O": 6}, "the_ligands'_movable_protons_are_on": {"O": 3}, "free_energy_above_it_with_no_outer_waters_kJ_per_mol": {"ωB97M-V": 16.1, "PBE0-D3(BJ)": 19.2, "r²SCAN-D4": 13.8, "LC-ωPBE-D3(BJ)": 21.7}}, {"form": "[Cd(H₃SiO₄)(H₂O)₄]⁺", "spin": "singlet", "shape": "trigonal bipyramidal", "donors": {"O of H₃SiO₄": 1, "H₂O": 4}, "the_ligands'_movable_protons_are_on": {"O": 3}, "free_energy_above_it_with_no_outer_waters_kJ_per_mol": {"ωB97M-V": 7.6, "PBE0-D3(BJ)": 4.7, "r²SCAN-D4": 10.9, "LC-ωPBE-D3(BJ)": 3.2}}], "B3LYP-D4_harmonic_wavenumbers_cm⁻¹": "78i 41 43 50 59 60 67 79 81 84 98 111 126 155 168 196 204 207 248 253 254 263 285 292 321 333 339 374 385 393 395 398 406 436 481 489 489 492 494 739 773 788 803 829 862 881 911 1049 1575 1576 1579 1588 1592 3442 3455 3750 3751 3753 3802 3804 3804 3806 3811 3825 3828 3830", "B3LYP-D4_atoms_Å": "Cd 0.000 0.000 0.000; O 1.093 -0.955 1.651; Si 1.544 -2.470 1.623; O 2.570 -2.677 0.324; O 2.271 -3.059 2.980; O 0.203 -3.432 1.419; O 1.193 2.041 -0.007; O 1.555 -0.935 -1.557; O -1.401 -1.928 -0.254; O -1.659 1.019 1.344; O -1.211 0.859 -1.824; H -0.991 -2.604 0.336; H 1.099 -1.399 -2.277; H -1.635 0.149 -2.334; H 0.640 2.797 -0.263; H -2.001 1.839 0.952; H 2.936 -3.556 0.144; H 0.312 -4.392 1.336; H 3.138 -2.700 3.223; H -1.311 1.282 2.212; H -0.633 1.313 -2.459; H -2.282 -1.761 0.116; H 1.920 2.035 -0.651; H 2.024 -1.637 -1.047", "forms_compared_with_outer_waters": {"about": "Each is from its own search, and as DFT left it. Their free energies are by ωB97M-V and the learned potential's vibrations, and are unsure by about 10 kJ/mol. ", "forms": [{"form": "[Cd(H₃SiO₄)(H₂O)₅]⁺", "spin": "singlet", "shape": "octahedral", "donors": {"O of H₃SiO₄": 1, "H₂O": 5}, "the_ligands'_movable_protons_are_on": {"O": 3}, "free_energy_kJ_per_mol": 0}, {"form": "[Cd(H₃SiO₄)(H₂O)₆]⁺", "spin": "singlet", "shape": "pentagonal bipyramidal", "donors": {"O of H₃SiO₄": 1, "H₂O": 6}, "the_ligands'_movable_protons_are_on": {"O": 3}, "free_energy_kJ_per_mol": 5}]}, "its_clusters_with_outer_waters": [{"hydrogen_bonds_given_to_the_outer_waters": 11, "hydrogen_bonds_taken_from_them": 6, "ωB97M-V_charge_on_them_e": 0.36, "B3LYP-D4_bonds_to_the_centre_Å": {"O of H₃SiO₄": [2.216], "H₂O": [2.351, 2.358, 2.37, 2.42, 2.421]}, "ωB97M-V_chemical_potential_less_that_with_no_outer_waters_kJ_per_mol": -23.6}], "the_first_cluster's_B3LYP-D4_atoms_Å": "Cd 0.000 0.000 0.000; O 1.116 -0.825 1.728; Si 1.788 -2.268 1.723; O 2.987 -2.295 0.575; O 2.407 -2.716 3.186; O 0.657 -3.411 1.324; O 1.321 1.939 -0.239; O 1.611 -1.046 -1.472; O -1.317 -2.031 0.004; O -1.647 1.042 1.315; O -1.056 0.718 -1.997; H -0.702 -2.688 0.410; H 1.233 -1.743 -2.070; H -1.473 -0.091 -2.382; H 0.808 2.753 -0.011; H -2.090 1.683 0.712; H 3.374 -3.177 0.334; H 0.949 -4.352 1.248; H 2.838 -2.010 3.740; H -1.177 1.601 1.996; H -0.296 0.955 -2.576; H -2.020 -1.863 0.685; H 1.491 1.991 -1.201; H 2.246 -1.507 -0.874; O 3.917 -4.776 -0.026; H 3.179 -5.312 0.351; H 3.905 -4.959 -0.977; O -0.260 2.679 2.933; H 0.608 2.216 3.018; H -0.148 3.309 2.191; O 2.612 -5.367 3.837; H 2.600 -4.390 3.683; H 3.542 -5.584 4.007; O 1.476 1.251 -2.956; H 1.964 1.383 -3.782; H 1.770 0.387 -2.587; O -3.037 -1.229 1.933; H -3.975 -1.148 1.701; H -2.659 -0.325 1.815; O 3.415 -0.677 4.640; H 4.372 -0.555 4.548; H 3.009 0.082 4.153; O -2.379 2.739 -0.712; H -3.238 3.020 -1.061; H -2.015 2.076 -1.346; O 1.790 -5.896 1.315; H 2.091 -5.871 2.262; H 1.344 -6.747 1.187; O -0.269 4.051 0.465; H -1.088 3.758 0.001; H -0.084 4.949 0.154; O 2.076 1.179 3.083; H 1.723 0.414 2.522; H 2.723 1.628 2.518; O -1.966 -1.775 -2.599; H -2.846 -2.070 -2.877; H -1.876 -2.006 -1.640; O 0.505 -2.775 -3.245; H 0.548 -3.710 -2.995; H -0.441 -2.521 -3.130"}, {"species": "[Cd(H₃SiO₄)(OH)(H₂O)₄]", "spin": "singlet", "coordination_number": 6, "shape": "distorted octahedral", "opposite_each_other": ["H₂O and H₂O", "H₂O and O of H₃SiO₄", "H₂O and OH"], "bonds_to_the_centre": [{"donor": "O of H₃SiO₄", "B3LYP-D4_lengths_Å": [2.301], "ωB97M-V_bond_orders": [0.12]}, {"donor": "OH", "B3LYP-D4_lengths_Å": [2.19], "ωB97M-V_bond_orders": [0.21]}, {"donor": "H₂O", "B3LYP-D4_lengths_Å": [2.352, 2.379, 2.436, 2.546], "ωB97M-V_bond_orders": [0.1, 0.09, 0.08, 0.06]}], "ωB97M-V_charges_e": {"Cd": 1.57, "H₃SiO₄": -0.92, "H₂O, on average": 0.02, "OH": -0.73}, "the_ligands'_movable_protons_are_on": {"O": 3}, "most_positive_proton": {"on": "O", "ωB97M-V_charge_e": 0.431, "B3LYP-D4_bond_length_Å": 0.971}, "ωB97M-V_levels_eV": {"highest filled": -10.029, "lowest empty": 0.361}, "ωB97M-V_dipole_D": 18.31, "ωB97M-V_SMD_solvation_energy_kJ_per_mol": -236.9, "CCSD_T1_diagnostic": 0.0124, "B3LYP-D4_zero_point_energy_kJ_per_mol": 410.7, "symmetry_number": 1, "searched": {"relaxations by the learned potential": 220, "constitutions ranked by DFT": 26, "forms that DFT began to relax": 9}, "other_forms": [{"form": "[Cd(H₃SiO₄)(OH)(H₂O)₃]", "spin": "singlet", "shape": "trigonal bipyramidal", "donors": {"O of H₃SiO₄": 1, "H₂O": 3, "OH": 1}, "the_ligands'_movable_protons_are_on": {"O": 3}, "free_energy_above_it_with_no_outer_waters_kJ_per_mol": {"ωB97M-V": -5.6, "PBE0-D3(BJ)": -5.2, "r²SCAN-D4": 0.9, "LC-ωPBE-D3(BJ)": -9.7}}, {"form": "[Cd(H₃SiO₄)(OH)(H₂O)₂]", "spin": "singlet", "shape": "tetrahedral", "donors": {"O of H₃SiO₄": 1, "H₂O": 2, "OH": 1}, "the_ligands'_movable_protons_are_on": {"O": 3}, "free_energy_above_it_with_no_outer_waters_kJ_per_mol": {"ωB97M-V": -5.2, "PBE0-D3(BJ)": -9.0, "r²SCAN-D4": 4.1, "LC-ωPBE-D3(BJ)": -12.7}}], "B3LYP-D4_harmonic_wavenumbers_cm⁻¹": "40 46 50 59 68 80 85 90 92 102 109 117 149 181 187 207 220 240 243 270 286 318 329 339 342 375 380 397 401 404 415 420 430 480 500 517 640 739 784 802 816 826 897 912 958 1016 1247 1572 1575 1579 1598 2777 3328 3418 3750 3754 3803 3807 3809 3811 3819 3826 3830", "B3LYP-D4_atoms_Å": "Cd 0.000 0.000 0.000; O -0.505 -1.289 1.838; Si -0.735 -0.454 3.173; O 0.437 0.659 3.459; O -2.211 0.329 2.983; O -0.787 -1.320 4.582; O 1.666 -1.502 -0.794; O -0.208 0.711 -2.233; O -1.551 -1.958 -0.489; O -2.066 1.232 0.381; O 1.275 1.403 1.097; H 0.813 1.036 2.590; H -2.485 0.940 3.683; H -1.481 -1.990 4.667; H 2.276 -1.075 -1.416; H 1.273 -2.238 -1.293; H -0.848 1.438 -2.313; H -0.562 0.003 -2.796; H -2.460 -1.650 -0.630; H -1.424 -1.961 0.495; H -2.783 0.871 -0.164; H -2.293 0.983 1.309; H 1.029 2.309 0.859", "forms_compared_with_outer_waters": {"about": "Each is from its own search, and as DFT left it. Their free energies are by ωB97M-V and the learned potential's vibrations, and are unsure by about 10 kJ/mol. ", "forms": [{"form": "[Cd(H₃SiO₄)(OH)(H₂O)₄]", "spin": "singlet", "shape": "octahedral", "donors": {"O of H₃SiO₄": 1, "H₂O": 4, "OH": 1}, "the_ligands'_movable_protons_are_on": {"O": 3}, "free_energy_kJ_per_mol": 0}, {"form": "[Cd(H₃SiO₄)(OH)(H₂O)₃]", "spin": "singlet", "shape": "trigonal bipyramidal", "donors": {"O of H₃SiO₄": 1, "H₂O": 3, "OH": 1}, "the_ligands'_movable_protons_are_on": {"O": 3}, "free_energy_kJ_per_mol": 32}]}, "its_clusters_with_outer_waters": [{"hydrogen_bonds_given_to_the_outer_waters": 10, "hydrogen_bonds_taken_from_them": 8, "ωB97M-V_charge_on_them_e": 0.04, "B3LYP-D4_bonds_to_the_centre_Å": {"O of H₃SiO₄": [2.268], "OH": [2.272], "H₂O": [2.331, 2.342, 2.434, 2.505]}, "ωB97M-V_chemical_potential_less_that_with_no_outer_waters_kJ_per_mol": -37.4}], "the_first_cluster's_B3LYP-D4_atoms_Å": "Cd 0.000 0.000 0.000; O -0.309 -1.278 1.848; Si -0.610 -0.516 3.214; O 0.535 0.627 3.534; O -2.096 0.235 3.025; O -0.693 -1.479 4.548; O 1.662 -1.467 -0.723; O -0.237 1.210 -1.991; O -1.948 -1.250 -0.754; O -1.805 1.598 0.679; O 1.440 1.313 1.169; H 0.988 0.904 2.663; H -2.392 0.909 3.693; H -1.346 -2.208 4.428; H 2.219 -1.138 -1.468; H 1.375 -2.397 -0.915; H 0.160 2.110 -1.873; H 0.199 0.801 -2.786; H -2.467 -0.579 -1.245; H -2.487 -1.431 0.050; H -2.488 1.498 -0.013; H -2.129 1.164 1.503; H 1.110 2.223 1.191; O 3.058 1.982 -0.877; H 2.462 2.663 -1.248; H 2.536 1.661 -0.086; O -3.550 -1.599 1.590; H -4.489 -1.403 1.458; H -3.192 -0.842 2.112; O 0.979 0.010 -4.078; H 1.087 0.577 -4.856; H 1.874 -0.041 -3.662; O 0.805 -4.016 -0.924; H 0.195 -3.981 -0.141; H 0.228 -4.188 -1.684; O -0.302 3.269 3.851; H -0.324 3.551 2.912; H 0.038 2.345 3.814; O 3.296 -0.705 1.477; H 2.839 -1.175 0.751; H 2.774 0.125 1.528; O -0.848 -3.739 1.238; H -0.655 -2.771 1.476; H -1.702 -3.712 0.780; O -2.946 1.113 -1.826; H -2.010 1.276 -2.097; H -3.508 1.439 -2.544; O -0.448 3.892 1.033; H -1.050 3.116 0.890; H -1.018 4.675 1.008; O 3.190 -0.113 -2.527; H 4.111 -0.332 -2.732; H 3.209 0.699 -1.941; O -2.754 2.312 4.603; H -2.739 2.178 5.563; H -1.905 2.779 4.392; O 0.823 3.654 -1.429; H 0.609 4.410 -1.996; H 0.402 3.842 -0.554; O -2.526 -3.406 3.605; H -1.886 -3.800 2.980; H -3.071 -2.846 3.013"}], "run_times": ["a search by a learned potential (OrbMol-v2, with a cheap continuum), with single points by B3LYP-D4 in C-PCM water in PySCF (27 atoms): 353 s on 16 vCPUs (AMD EPYC).", "relaxation of the likeliest forms by B3LYP-D4 in C-PCM water, in PySCF, 4 runs (24 to 27 atoms): 143 to 1,062 s each on 8 vCPUs (AMD EPYC, Intel Xeon).", "a search by a learned potential (OrbMol-v2, with a cheap continuum), with single points and forces by B3LYP-D4 in C-PCM water in PySCF, 3 runs (26 to 27 atoms): 516 to 584 s each on 16 vCPUs (AMD EPYC, Intel Xeon).", "a search by a learned potential (OrbMol-v2, with a cheap continuum), with single points by B3LYP-D4 in C-PCM water in PySCF (3 atoms): 18 s on 8 vCPUs (AMD EPYC).", "relaxation of the likeliest forms by B3LYP-D4 in C-PCM water, in PySCF (3 atoms): 17 s on 4 vCPUs (AMD EPYC).", "vibrations by B3LYP-D4 in C-PCM water, in PySCF (3 atoms): 5 s on 4 vCPUs (AMD EPYC).", "def2-TZVPD single points in PySCF, in four functionals in SMD water, and in ωB97M-V also in C-PCM and a vacuum, 12 runs (3 to 24 atoms): 11 to 1,156 s each on 4 vCPUs (AMD EPYC, Intel Xeon).", "def2-TZVPD single points in PySCF, in four functionals in SMD water, and in ωB97M-V also in C-PCM and a vacuum, 2 runs (27 atoms): 671 to 748 s each on 8 vCPUs (AMD EPYC, Intel Xeon).", "vibrations by B3LYP-D4 in C-PCM water, in PySCF, 6 runs (17 to 27 atoms): 258 to 1,284 s each on 16 vCPUs (AMD EPYC, Intel Xeon).", "a search of outer waters by a learned potential (OrbMol-v2, with a cheap continuum), 5 runs (56 to 63 atoms): 538 to 1,392 s each on 32 vCPUs (AMD EPYC, Intel Xeon).", "relaxation with outer waters by B3LYP-D4 in C-PCM water, in PySCF, 3 runs (60 to 63 atoms): 738 to 3,138 s each on 32 vCPUs (AMD EPYC, Intel Xeon).", "def2-TZVPD single points in PySCF, in three functionals in SMD water, 5 runs (56 to 63 atoms): 801 to 1,193 s each on 32 vCPUs (AMD EPYC, Intel Xeon).", "vibrations with outer waters by B3LYP-D4 in C-PCM water, in PySCF, 7 runs (60 to 62 atoms): 1,994 to 6,420 s each on 32 vCPUs (AMD EPYC, Intel Xeon).", "a search for forms with more bound waters by a learned potential (OrbMol-v2, with a cheap continuum), with single points by B3LYP-D4 in C-PCM water in PySCF (26 atoms): 98 s on 8 vCPUs (AMD EPYC).", "relaxation with outer waters by B3LYP-D4 in C-PCM water, in PySCF, 2 runs (56 to 59 atoms): 1,012 to 1,344 s each on 16 vCPUs (AMD EPYC)."]}